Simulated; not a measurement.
{"formula": "BaTiF5", "space_group": "C2/c", "property": "phonon spectrum", "method": {"name": "harmonic phonons by finite displacements in r²SCAN+U", "program": "The DFT code for the forces and phonopy 4.13 for the interpolation, with our own scripts for the force constants and sums", "known_error": "In our tests of r²SCAN on magnetic insulators, mostly with a U, the highest optical frequency at Γ, without any longitudinal shift, was typically 1% from the measured one and at worst 35% (17 crystals), and the entropy, which lacks the spins' part, up to 22% too low (4)."}, "notes": ["The force constants are from frozen waves at 6 distinct wavevectors, on a superlattice that is at least 12 Å across.", "The LO–TO splitting is from Born charges and ε∞ found by perturbation theory with PBEsol+U, on the crystal as relaxed in PBEsol+U, with a U of 4 eV on Ti, so the longitudinal modes and the highest frequency are less sure than the rest.", "The optical frequencies at Γ are without the shift of the longitudinal modes.", "The sums over the modes are given whether or not the crystal survives to each temperature, and leave out anharmonicity, thermal expansion and the spins' part.", "An instability between the calculated wavevectors could be missed, as could a weak one to a uniform strain.", "The Debye temperature is that of a Debye spectrum with the same mean frequency, and can lie far from the usual one, which rests on the sound waves.", "The dispersion's lines are in the reciprocal axes of the conventional cell, and run from Γ up to the wave that doubles the primitive cell. A point with * is interpolated, which is least sure for the lowest branches, and can make a real mode imaginary. At ζ = 0 the longitudinal modes have their shift for that direction.", "Wavevectors q are in the reciprocal axes of the conventional cell.", "The remaining notes are on the crystal's structure and ground state.", "In our tests on five chlorides and bromides, the gap in r²SCAN with a U was up to 1.5 eV too narrow. We have tested no fluoride, whose gap may be several eV too narrow.", "r²SCAN+U can choose the wrong magnetic order, or give one to a crystal that really has none.", "A U can give moments to a compound with one d electron that really has none, as it does the metal SrVO₃, and VO₂, whose ions really pair."], "caution": "Some of these results are doubtful; see the notes after them.", "structure": {"cell": {"a": 9.796, "b": 7.132, "c": 8.162, "beta": 114.16}, "sites": [["Ba", "4e", 0, 0.4523, 0.25], ["Ti", "4a", 0, 0, 0], ["F", "4e", 0, 0.0615, 0.25], ["F", "8f", 0.0108, 0.2799, 0.9718], ["F", "8f", 0.2113, 0.017, 0.6058]], "relaxed_in": "r²SCAN+U (U = 1.4 eV on Ti)", "starting_structure": "a calculated one from the Alexandria database"}, "values": {"has_imaginary_modes": null, "highest_frequency_cm-1": 672, "optical_frequencies_at_gamma_cm-1": [21, 33, 49, 76, 87, 99, 99, 103, 121, 132, 133, 141, 144, 160, 165, 181, 192, 198, 211, 230, 230, 232, 233, 248, 252, 263, 266, 282, 374, 388, 390, 411, 420, 438, 440, 541, 554, 556, 569], "highest_longitudinal_frequency_at_gamma_cm-1": 672, "frequencies_at_zone_boundary_cm-1": {"q = (1, 0, 0)": [6, 32, 37, 43, 46, 59, 80, 89, 100, 105, 111, 122, 125, 128, 139, 144, 162, 165, 181, 191, 197, 199, 230, 230, 231, 233, 250, 253, 266, 281, 288, 375, 388, 390, 420, 438, 445, 452, 556, 569, 569, 570], "q = (0, 0, 1/2)": [27, 27, 55, 55, 58, 58, 90, 90, 97, 97, 105, 105, 119, 119, 145, 145, 182, 182, 195, 195, 207, 207, 218, 218, 232, 232, 253, 253, 266, 266, 327, 327, 404, 404, 432, 432, 443, 443, 559, 559, 577, 577], "q = (1/2, 1/2, 0)": [33, 41, 41, 53, 65, 66, 73, 87, 95, 105, 117, 123, 127, 128, 131, 133, 156, 161, 180, 185, 198, 211, 230, 232, 232, 235, 244, 267, 272, 284, 285, 360, 386, 388, 405, 435, 447, 482, 540, 552, 562, 625], "q = (1/2, 1/2, 1/2)": [35, 51, 58, 59, 65, 71, 88, 91, 95, 96, 109, 110, 112, 118, 127, 139, 187, 187, 193, 193, 200, 205, 212, 214, 239, 240, 260, 260, 273, 280, 304, 308, 387, 388, 421, 427, 475, 476, 554, 558, 578, 579], "q = (1, 0, 1/2)": [43, 43, 55, 55, 69, 69, 95, 95, 103, 103, 109, 109, 114, 114, 133, 133, 185, 185, 190, 190, 196, 196, 217, 217, 234, 234, 265, 265, 270, 270, 318, 318, 400, 400, 433, 433, 442, 442, 553, 553, 586, 586]}, "dispersion_cm-1": {"(ζ, 0, 0)": {"ζ = 0": [0, 0, 0, 21, 33, 49, 76, 87, 99, 102, 103, 121, 132, 141, 144, 160, 165, 177, 181, 192, 198, 211, 230, 230, 233, 233, 248, 252, 263, 266, 282, 374, 388, 390, 411, 420, 438, 440, 554, 556, 569, 672], "ζ = 1/2*": [13, 23, 31, 38, 49, 58, 79, 87, 92, 106, 115, 123, 128, 131, 138, 149, 162, 165, 181, 193, 198, 204, 227, 231, 232, 243, 248, 253, 266, 267, 285, 373, 388, 390, 424, 433, 439, 447, 544, 546, 566, 646], "ζ = 1": [6, 32, 37, 43, 46, 59, 80, 89, 100, 105, 111, 122, 125, 128, 139, 144, 162, 165, 181, 191, 197, 199, 230, 230, 231, 233, 250, 253, 266, 281, 288, 375, 388, 390, 420, 438, 445, 452, 556, 569, 569, 570]}, "(0, ζ, 0)": {"ζ = 0": [0, 0, 0, 21, 33, 49, 76, 87, 99, 99, 109, 132, 133, 137, 144, 158, 160, 165, 181, 198, 202, 211, 230, 230, 233, 233, 249, 252, 263, 266, 282, 377, 388, 390, 411, 420, 438, 541, 544, 554, 556, 578], "ζ = 1/2*": [40, 44, 44, 53, 57, 64, 74, 92, 97, 101, 111, 121, 128, 131, 132, 136, 156, 162, 180, 185, 202, 203, 226, 228, 230, 232, 245, 272, 276, 282, 287, 360, 385, 389, 410, 419, 446, 527, 551, 559, 565, 570], "ζ = 1": [6, 32, 37, 43, 46, 59, 80, 89, 100, 105, 111, 122, 125, 128, 139, 144, 162, 165, 181, 191, 197, 199, 230, 230, 231, 233, 250, 253, 266, 281, 288, 375, 388, 390, 420, 438, 445, 452, 556, 569, 569, 570]}, "(0, 0, ζ)": {"ζ = 0": [0, 0, 0, 21, 33, 49, 87, 93, 99, 102, 103, 121, 132, 141, 141, 144, 160, 167, 181, 192, 198, 211, 230, 230, 233, 234, 248, 252, 263, 282, 307, 374, 390, 411, 420, 433, 440, 452, 554, 556, 569, 583], "ζ = 1/4*": [23, 28, 30, 32, 55, 58, 78, 89, 99, 106, 107, 114, 117, 132, 143, 146, 174, 180, 184, 189, 200, 208, 217, 231, 234, 242, 244, 256, 261, 276, 311, 354, 397, 409, 426, 433, 440, 449, 556, 558, 571, 581], "ζ = 1/2": [27, 27, 55, 55, 58, 58, 90, 90, 97, 97, 105, 105, 119, 119, 145, 145, 182, 182, 195, 195, 207, 207, 218, 218, 232, 232, 253, 253, 266, 266, 327, 327, 404, 404, 432, 432, 443, 443, 559, 559, 577, 577]}}, "density_of_states": {"bin_width_cm-1": 40, "percent_of_modes": [4, 11, 14, 9, 11, 12, 9, 3, 2, 5, 5, 4, 1, 5, 4, 1, 0]}, "mean_frequency_cm-1": 238, "mean_frequency_by_element_cm-1": {"Ba": 105, "Ti": 313, "F": 249}, "debye_temperature_of_the_mean_frequency_K": 456, "widest_gap_cm-1": 8, "branch_groups": [{"branches": 32, "range_cm-1": [0, 377], "kinetic_energy_percent": {"F": 69, "Ba": 19, "Ti": 12}}, {"branches": 10, "range_cm-1": [385, 672], "kinetic_energy_percent": {"F": 79, "Ti": 21}}], "zero_point_energy_meV_per_atom": 44.2, "vibrational_free_energy_meV_per_atom": {"50 K": 43, "100 K": 40, "200 K": 23, "298 K": -4, "600 K": -125, "1000 K": -344}, "vibrational_entropy_J_per_K_mol_atoms": {"50 K": 4.1, "100 K": 10.6, "200 K": 21.7, "298 K": 29.9, "600 K": 46.0, "1000 K": 58.5}, "isochoric_heat_capacity_J_per_K_mol_atoms": {"50 K": 6.4, "100 K": 12.7, "200 K": 19.1, "298 K": 21.7, "600 K": 24.0, "1000 K": 24.6}, "isochoric_specific_heat_at_298_K_J_per_g_K": 0.543, "mean_on_site_force_constant_N_per_m": {"Ba": 117, "Ti": 351, "F": 97}, "rms_displacement_along_one_axis_at_298_K_Å": null, "rms_displacement_along_one_axis_at_0_K_Å": null, "rms_displacement_by_axis_at_298_K_Å": null}, "ground_state": {"method": "r²SCAN+U", "program": "dft", "energy_above_hull_meV_per_atom": 37, "magnetic_order": "antiferromagnetic"}, "notes_on_the_results": {"notes": ["The mode of 6 cm⁻¹ at the zone-boundary point q = (1, 0, 0) is within the calculation's noise of zero, and so might be imaginary.", "The zone's boundary is listed only where a wave doubles the cell. The softest mode there has 52% of its kinetic energy on Ba, 31% on F and 17% on Ti, and moves the atoms mostly along c.", "A mode at Γ or on the zone's boundary is too soft, beside the calculation's noise, to be sure of its frequency or that it's real, so the displacements are unsettled and may be far off, and the sums at 50 to 200 K are less sure than the rest.", "The forces are those of its calculated antiferromagnetic order at 0 K.", "The remaining notes are on the crystal's structure and ground state.", "The crystal lies 37 meV per atom above another structure of this formula, one from our own calculations in space group P2_12_12_1."]}, "run_times": {"this_property": ["r²SCAN+U single point, 108 runs (spin-polarised): from 24 s (14 atoms, 120 k-points) to 97 s (28 atoms, 60 k-points) on 16 vCPUs (AMD EPYC), summing to 1.7 h.", "PBEsol+U single point, 4 runs (14 atoms, spin-polarised): from 10 s (18 k-points, light settings) to 15 s (45 k-points) on 4 vCPUs (AMD EPYC), summing to 48 s.", "PBEsol+U single point (14 atoms, 144 k-points, spin-polarised): 15 s on 16 vCPUs (AMD EPYC).", "PBEsol+U search for the lowest filling of the orbitals, 2 runs (14 atoms, 12 k-points, spin-polarised, light settings): 13 to 38 s each on 4 vCPUs (AMD EPYC).", "PBEsol+U relaxation (14 atoms, 45 k-points, spin-polarised, 5 steps): 11 s on 16 vCPUs (AMD EPYC).", "PBEsol+U single point with band energies, 2 runs (14 atoms, 144 k-points, spin-polarised): 23 s (bands at 98 k-points) and 27 s (bands at 179 k-points) on 16 vCPUs (AMD EPYC).", "PBEsol+U DFPT permittivity and Born charges with their ground state (14 atoms, 45 k-points, further k-points of its own for the field's response, spin-polarised): 67 s on 16 vCPUs (AMD EPYC).", "phonopy, phonon spectrum and thermal properties from given force constants (14 atoms): 8 s on 4 vCPUs (Intel Xeon).", "phonopy, phonon density of states from given force constants (14 atoms): 4 s on 4 vCPUs (Intel Xeon).", "phonopy, phonon dispersion from given force constants (14 atoms): 1 s on 4 vCPUs (Intel Xeon).", "Together these used 28 vCPU-hours."]}}